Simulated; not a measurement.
{"formula": "Bi2PdO4", "space_group": "I4cm", "property": "plasma frequency and Fermi velocity", "method": {"name": "r²SCAN", "program": "The DFT code and BoltzTraP2 26.3.1", "known_error": "In our tests on 28 metals, its plasma frequencies missed the measured ones by 13% in the median and were mostly too high, most of all in the magnets Fe and FeSn, at 1.7 and 2.6 times the measured."}, "notes": ["BoltzTraP2 interpolated the bands from 236 irreducible k-points. The sums over the Fermi surface are at 300 K, without spin–orbit coupling. The plasma frequency is Drude's, unscreened. All electrons are taken to have one mean free path λ, which isn't calculated. Correlations that make electrons heavier are left out.", "The remaining notes are on the crystal's structure and ground state.", "A real form can lie above another if it is made at high pressure or temperature. DFT can also misrank two forms, as r²SCAN puts rutile above anatase, and hcp Co above bcc."], "caution": "The crystal's structure or ground state is in some doubt; see the notes after the results.", "structure": {"cell": {"a": 9.082, "c": 5.607}, "sites": [["Bi", "8c", 0.172, 0.672, 0], ["Pd", "4a", 0, 0, 0.2037], ["O", "16d", 0.1159, 0.1892, 0.192]], "relaxed_in": "r²SCAN", "starting_structure": "a calculated one from the Materials Project"}, "values": {"plasma_frequency_eV": 1.53, "rms_fermi_velocity_1e5_m_per_s": 3.19, "resistivity_times_mean_free_path_1e-16_ohm_m2": 69.3, "lowest_plasma_frequency_eV": 1.38, "highest_plasma_frequency_eV": 1.79, "resistivity_times_mean_free_path_along_best_axis_1e-16_ohm_m2": 58.7, "resistivity_times_mean_free_path_along_worst_axis_1e-16_ohm_m2": 76.1}, "ground_state": {"method": "r²SCAN", "program": "dft", "energy_above_hull_meV_per_atom": 84, "magnetic_order": "none"}, "notes_on_the_results": {"notes": ["The plasma frequency is 1.38 eV in the ab plane and 1.79 along c, with a root mean square of 1.53. On their own k-mesh, these sums have 0.15 states per eV and atom at the Fermi level.", "The resistivity times λ is 76.1 × 10⁻¹⁶ Ω m² in the ab plane and 58.7 along c, with a harmonic mean of 69.3.", "The remaining notes are on the crystal's structure and ground state.", "The crystal lies 84 meV per atom above another structure of this formula, a measured one (COD 1004064) in space group P4/ncc.", "The ground state's bands, in r²SCAN, touch or overlap only slightly, and that functional can close a real gap."]}, "run_times": {"this_property": ["r²SCAN single point with band energies (14 atoms, 180 k-points, bands at 42 k-points): 40 s on 4 vCPUs (Intel Xeon).", "r²SCAN single point with band energies, 4 runs (14 atoms, 180 k-points): from 14 s (bands at 94 k-points) to 40 s (bands at 236 k-points) on 16 vCPUs, summing to 1.8 min.", "BoltzTraP2, band interpolation and Boltzmann transport, 3 runs (14 atoms, 2 bands): from 2 s (42 irreducible k-points) to 2 s (236 irreducible k-points) on 4 vCPUs (AMD EPYC), summing to 6 s.", "Together these used 32 vCPU-minutes."]}}